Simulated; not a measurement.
{"fragment": "HF", "formula": "HF", "covered_by": "O*, 7 in the cell, or 6.2 a nm²", "face": "Mo(110)", "about": "Part of a network of reactions for the thermal atomic layer deposition of Mo on itself. The slab was cut from the crystal at rev-vdW-DF2's lattice (a = 3.149 Å), and is 6.7 Å thick, with its lowest 50% of atoms held. In rev-vdW-DF2's tests of this slab with Cl, CO and an adatom, a finer k-mesh than the energies' moved an energy of adsorption by up to 0.03 eV (1.5%), a wider cell (where the site was the same) by 0.02 eV (0.8%), and more held layers by 0.02 eV (0.9%), where the percentages are of those energies' mean size. ", "method": "Plane-wave PAW DFT in our DFT code. rev-vdW-DF2 made the structures and vibrations, from starts that learned potentials proposed, and r²SCAN+rVV10, optB88-vdW and RPBE are single points on those structures. optB88-vdW is close kin to rev-vdW-DF2, so their agreement shows little. RPBE has no dispersion, so it binds large fragments too weakly, to the slab and to each other. A star marks what is adsorbed. Energies are electronic, with no zero-point energy unless they say so. PET-MAD ran with D3 dispersion. The slab is Mo64, with its lowest 32 atoms held, in a cell of 1.12 nm² by 22.5 Å, with a dipole correction. Its k-mesh is 2×2 shifted for structures and 3×3 for energies, which are extrapolated from a Gaussian smearing of 0.2 eV. Each energy had a search for lower electronic states. rev-vdW-DF2's also tested for a magnet, and the other methods have spin only where it found one. In a bond or a structure the slab's atoms are marked (s) and the layer's (l), and z is from the slab's highest atom under the layer alone. Atoms count as bonded within 1.22 times the sum of their covalent radii plus 0.1 Å, and hollows of different stacking aren't told apart. Wavenumbers are with the slab held still, so by the reduced mass the stretch of a bond to one of its atoms is too low, by up to about half where that atom is much the lighter. The layer is held still too, so the stretch of a heavy atom's bond to one of its light atoms can be several times too low. The layer's copies are spectators, and whatever the equation names is added to them. Every structure has that same count, which stay whole on the slab but are arranged anew, and its energy is taken against the layer alone, as its own search arranged it, which needn't be the lowest way. What is added can squeeze the spectators into the rest of a small cell, which can cost more than on a wide face at this coverage. Only a metal atom that is added, bare or in a complex, may bond to spectators, and not if one of its ligands is their like. Any other bond to one counts as another species, and so as another step. Whether such a layer would form, or last at a process's temperature, isn't tested here.", "the_layer_alone_in_rev-vdW-DF2": {"copies_by_their_bonds": {"O to 3 Mo": 7}}, "known_errors": ["Against 9 binding energies of H, O and small molecules on Ru, Rh and Ir, derived from measurements, the mean absolute error was 0.33 eV (29% of the mean size) in rev-vdW-DF2, 0.49 (43%) in r²SCAN+rVV10, 0.33 (29%) in optB88-vdW and 0.29 (25%) in RPBE. In rev-vdW-DF2, all of them were too strong. RPBE's error is mostly that of NH₃ and two alkanes, which it binds too weakly or not at all. In rev-vdW-DF2, 7 differences between them of over 0.2 eV (0.61 on average) were 25% off, and 100% had the right sign. So rev-vdW-DF2 missed our pass mark (0.2 eV and 25%, with differences under 50% off and 85% right in sign). Trends between faces are barely tested. No measured case had a halogen, a precursor or a large ligand, or was on Mo or a compound.", "That check is of clean faces. Among spectators only two values were checked, water's binding among O on Ru and CO's barrier to burning among O on Rh (with 0.44 of a layer, against the measured 0.5), and the mean absolute error was 0.18 eV (20% of the mean size) in rev-vdW-DF2, 0.33 (37%) in r²SCAN+rVV10, 0.18 (21%) in optB88-vdW and 0.27 (30%) in RPBE. These are too few for a pass.", "A lower arrangement may exist. A fragment that is no step's reactant has seldom had such a start.", "Of 161 random states and tops on covered faces, a search twice as long from another seed found one lower by over 0.1 eV for 29 (18%), by 1.12 eV at most, and only a higher one for 25. It found one for 1 of the 2 that had none.", "In 14 random cases with no spin in the narrower cells, VASP's r²SCAN+rVV10 gave the saddles' heights over their two ends within 0.008 eV of this program's on average (1.0% of their mean size), and 0.04 eV at worst."], "search": "The learned potential PET-MAD relaxed 72 starts, and then 32 changes to the lowest. Another learned potential relaxed the lowest again. DFT relaxed 5 of the proposed structures.", "reaction": "HF(g) → HF*", "its_energy_eV": {"covered": {"rev-vdW-DF2": -0.45, "r²SCAN+rVV10": -0.56, "optB88-vdW": -0.47, "RPBE": -0.04, "range": "0.52 eV, 137% of their mean size (0.11 eV without RPBE)", "signs": "agree"}, "clean": {"rev-vdW-DF2": -0.32, "r²SCAN+rVV10": -0.41, "optB88-vdW": -0.32, "RPBE": -0.05}}, "rise_from_the_clean_face_eV": {"rev-vdW-DF2": -0.14, "r²SCAN+rVV10": -0.16, "optB88-vdW": -0.15, "RPBE": 0.01, "range": "0.17 eV, 148% of their mean size (0.02 eV without RPBE)", "signs": "too near zero to tell"}, "in_rev-vdW-DF2": {"bonded": "F to 1 Mo", "bonded_on_the_clean_face": "F to 1 Mo", "bonds_to_the_slab_Å": {"F1–Mo(s)": [2.32]}, "own_bonds_Å": {"F1–H2": 1.02}, "bader_charge_e": -0.05, "bader_charges_e": {"F1": -0.74, "H2": 0.69}, "work_function_eV": {"the_layer_alone": 5.21, "with_it": 5.24}, "wavenumbers_cm-1": "103 184 245 915 1013 2345", "to_the_nearest_spectators_Å": ["H2–O(l) 1.46", "F1–O(l) 3.87", "H2–O(l) 4.01"], "structure_Å": "F1 0.00 0.00 2.21; H2 -0.83 0.57 2.03; Mo(s) 0.48 -0.42 -0.02; O(l) -1.80 1.23 1.17; O(l) 3.46 1.35 1.11; O(l) -4.67 1.27 1.12"}, "run_times": ["a search for a fragment's layers with the learned potential PET-MAD (89 atoms): 1,288 s on 16 vCPUs (AMD EPYC).", "anneals by molecular dynamics, and relaxations with a learned potential, and not DFT (71 atoms): 128 s on one shared H100.", "relaxations with a learned potential, and not DFT, 2 runs (71 to 73 atoms): 1 to 2 s each on one shared H100.", "rev-vdW-DF2 relaxation of a slab in our DFT code, 9 runs (71 to 73 atoms): 40 to 238 s each on 16 vCPUs (AMD EPYC, Intel Xeon).", "rev-vdW-DF2 single point on a slab in our DFT code, with a search for lower electronic states, 3 runs (71 to 73 atoms): 17 to 373 s each on 16 vCPUs (AMD EPYC).", "a search for a fragment's poses with the learned potential PET-MAD (66 atoms): 83 s on 16 vCPUs (AMD EPYC).", "a search for a fragment's poses among spectators with the learned potential PET-MAD (73 atoms): 129 s on 16 vCPUs (AMD EPYC).", "r²SCAN+rVV10 single point on a slab in our DFT code, with a search for lower electronic states, 2 runs (71 to 73 atoms): 104 to 203 s each on 16 vCPUs (AMD EPYC, Intel Xeon).", "optB88-vdW single point on a slab in our DFT code, with a search for lower electronic states, 2 runs (71 to 73 atoms): 49 to 151 s each on 16 vCPUs (AMD EPYC, Intel Xeon).", "RPBE single point on a slab in our DFT code, with a search for lower electronic states, 2 runs (71 to 73 atoms): 34 to 51 s each on 16 vCPUs (AMD EPYC, Intel Xeon).", "rev-vdW-DF2 force constants of an adsorbate by finite differences in our DFT code (73 atoms): 159 s on 16 vCPUs (AMD EPYC)."]}